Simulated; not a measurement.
{"formula": "Ba2SrCa", "space_group": "F-43m", "property": "relaxed structure and formation energy", "method": {"name": "r²SCAN", "program": "dft", "known_error": "On alloys and other crystals with few anions or none in our tests, it missed measured formation enthalpies by 0.05 eV per atom and volumes by 1.5% on average. Its competing phases and elements may have used any of our builds. Put on one zero, their energies agreed within 0.13 meV per atom in nine of ten, but about one magnetic run in fifty ended in another state."}, "notes": ["A learned potential took the relaxation's first steps, and DFT finished it. No distortion of lower symmetry was looked for, except any that an order of spins or orbitals brings, so the crystal may be unstable against one.", "The hull is built from a list of measured and predicted phases of these elements, in the same method. Most of those were relaxed by a learned potential and then loosely by DFT, which in a few left the potential's cell as it was.", "The states at the Fermi level are averaged over about 0.1 eV.", "A label such as Ba1 counts that element's sites, in the structure's order.", "The formation energy is relative to bcc Ba, fcc Sr (ferromagnetic in r²SCAN, unlike the real metal; the moments lower that metal by about 8 meV per Sr atom) and fcc Ca.", "Our list of phases has no other structure of this formula, so none was compared."], "caution": "Some of these results are doubtful; see the notes after them.", "structure": {"cell": {"a": 9.641}, "sites": [["Ba", "4a", 0, 0, 0], ["Ba", "4c", 0.25, 0.25, 0.25], ["Sr", "4b", 0.5, 0.5, 0.5], ["Ca", "4d", 0.75, 0.75, 0.75]], "relaxed_in": "r²SCAN", "before_relaxation": {"source": "a calculated one from the Open Quantum Materials Database", "space_group": "F-43m", "cell": {"a": 9.558}, "sites": [["Ba", "4a", 0, 0, 0], ["Ba", "4c", 0.25, 0.25, 0.25], ["Sr", "4b", 0.5, 0.5, 0.5], ["Ca", "4d", 0.75, 0.75, 0.75]]}}, "values": {"formation_energy_eV_per_atom": 0.008, "energy_above_hull_meV_per_atom": 23, "cohesive_energy_eV_per_atom": 1.98, "band_gap_eV": 0.0, "states_at_fermi_level_per_eV_per_atom": 0.81, "unenhanced_sommerfeld_coefficient_mJ_per_K2_per_mol_of_atoms": 1.91, "density_g_per_cm3": 2.98, "volume_Å3_per_atom": 56.02, "magnetic_order": "antiferromagnetic", "kind_of_order_is_decided_in_this_method": true, "net_moment_μB_per_formula_unit": 0.0, "dimensions_of_bonding": 3, "is_polar": false, "nearest_neighbours_Å": {"Ba–Ba": 4.17, "Ba–Ca": 4.17, "Ba–Sr": 4.17}, "neighbours": {"Ba1": "4 Ba at 4.17 Å, 4 Ca at 4.17 Å and 6 Sr at 4.82 Å", "Ba2": "4 Sr at 4.17 Å and 4 Ba at 4.17 Å", "Sr": "10 Ba (4 at 4.17 and 6 at 4.82 Å) and 4 Ca at 4.17 Å", "Ca": "4 Ba at 4.17 Å and 4 Sr at 4.17 Å"}, "lowest_mixture_of_other_formulas": [{"formula": "Ba13Sr2", "space_group": "P-1", "share_of_atoms": 0.577, "formation_energy_eV_per_atom": -0.022, "structure_is_from": "Alexandria"}, {"formula": "Sr2Ca", "space_group": "P-3m1", "share_of_atoms": 0.26, "formation_energy_eV_per_atom": -0.01, "structure_is_from": "our own calculations"}, {"formula": "Ca", "share_of_atoms": 0.164}], "energy_above_that_mixture_meV_per_atom": 23}, "notes_on_the_results": {"notes": ["The relaxed crystal is itself among the listed phases, one from OQMD.", "Only some starts reach its moments, and DFT often gives such a metal moments that the real one lacks, so this one's may not be real.", "In its magnetic order, a distortion strains the crystal by up to 0.2% and shifts atoms by up to 0.05 Å, which is averaged out in the structure that is given."]}, "run_times": {"relaxation_and_ground_state": ["The learned potential PET-MAD, first guess at the structure, which DFT may not use (4 atoms): 12 s on 4 vCPUs (Intel Xeon).", "r²SCAN single point, 8 runs: from 6 s (4 atoms, 6×6×6 k-mesh, light settings) to 37 s (8 atoms, 108 k-points, spin-polarised, light settings) on 4 vCPUs (AMD EPYC), summing to 2.0 min.", "r²SCAN relaxation (4 atoms, 6×6×6 k-mesh, 4 steps): 13 s on 4 vCPUs (AMD EPYC).", "r²SCAN relaxation, 3 runs: from 7 s (4 atoms, 1,024 k-points, 4 steps) to 68 s (8 atoms, 512 k-points, spin-polarised, 3 steps) on 16 vCPUs (AMD EPYC), summing to 1.9 min.", "r²SCAN single point with band energies (8 atoms, 512 k-points, bands at 68 k-points, spin-polarised): 52 s on 16 vCPUs (AMD EPYC).", "Together these used 55 vCPU-minutes."]}}